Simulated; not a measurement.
{"material": "amorphous Zn₆₄In₃₆ oxide", "family": "amorphous oxide semiconductors", "design": {"base": "In", "second": "Zn", "second_percent": 64, "third": null, "third_percent": 0, "fourth": null, "fourth_percent": 0}, "nominal_atomic_percent": {"In": 16.51, "O": 54.13, "Zn": 29.36}, "method": "One cell of this glass, which learned potentials quenched from the melt and DFT then relaxed. One cell's values scatter about the glass's. Springs kept the hot anions from pairing. So fast a quench leaves more disorder than a real glass has, and the composition may really crystallise or unmix. VASP then calculated the cells in r²SCAN+rVV10 at one k-point, without spin. A cell counts as relaxed if no force is over 0.15 eV/Å. A learned potential proposes how the ions follow a strain or a field, and directions in which it slides are pinned. That can leave one cell's modulus a fifth too high. The moduli are Voigt's averages, an upper bound. Neighbours are counted within 1.32 times the cation's usual distance to its three nearest anions, and their means are over the cations. The mean bond length averages each kind of bond's median. The formation energy is from the elements' crystals and molecules, whose runs had their own cutoff and k-meshes, with no correction. The electrons' responses are plain r²SCAN's. ε∞ is from our DFT code, by perturbation theory on a 3×3×3 mesh, with the cells as VASP had relaxed them. The ions' part of κ is VASP's, with Born charges from a finite field at one k-point. The spectrum is VASP's, of independent electrons on a 3×3×3 mesh, with the empty bands raised by HSE06's shift. Tauc's line is fitted where α is 30,000 to 200,000 per cm, and no gap is given where it ends well below the cells' lowest transitions. The index is at 633 nm, from our DFT code's ε∞, with that spectrum's dispersion.", "check_against_measurements": {"summary": "Against measurements on dense films and bulk glasses of oxides and oxynitrides, this method's mean error, and its root-mean-square error in a change, were: density 1% low and 5% (45 cases); Young's modulus 18% low and 21% (29 cases); index 1% high and 3% (34 cases); dielectric constant κ 3% low and 37% (76 cases); Tauc gap 13% low and 23% (31 cases, and 1 with no value). Over amorphous materials of all sorts, they were 1% high and 2% for 50 bond lengths, and 1% high and 13% for 53 coordination numbers. No formation energy or thermal conductivity was compared. Those cases had ε∞ from VASP's finite field at one k-point, so the index and κ with our DFT code's ε∞ haven't been compared with measurements.", "properties": {"density": {"bar": "met", "least_change_taken_as_resolved": "12%"}, "Young's modulus": {"bar": "missed, with an error in a change of 21% (23% among films), against a bar of 11% and 64% for predicting no change", "least_change_taken_as_resolved": "26%"}, "refractive index": {"bar": "missed, with an error in a change of 4.1% among films, against a bar of 3.5% and 19% for predicting no change", "least_change_taken_as_resolved": "7%"}, "dielectric constant κ": {"bar": "missed, with an error in a change of 37% (45% among films), against a bar of 15% and 90% for predicting no change", "least_change_taken_as_resolved": "57%"}, "mean bond length": {"bar": "missed, with an error in a change of 2.7% among films, against a bar of 2% and 22% for predicting no change", "least_change_taken_as_resolved": "4%"}, "mean coordination number": {"bar": "missed, with an error in a change of 13% (15% among films), against a bar of 10% and 69% for predicting no change", "least_change_taken_as_resolved": "17%"}}}, "atoms_in_the_cell": {"In": 16, "O": 53, "Zn": 29}, "density_g_per_cm3": 6.209, "youngs_modulus_gpa": 94.246, "mean_coordination": 4.733, "mean_bond_length_angstrom": 2.064, "formation_energy_ev_per_atom": -1.619, "static_dielectric_constant": 14.911, "refractive_index": 2.261, "bulk_modulus_gpa": 96.61, "shear_modulus_gpa": 35.234, "electronic_dielectric_constant": 4.608, "hse06_gap_between_levels_at_gamma_ev": 1.832, "failures": [], "structure_from_the_learned_potential": {"cubic_cell_side_angstrom": 10.813, "positions_angstrom": {"In": [[10.067, 4.459, 5.829], [0.635, 0.209, 4.49], [9.846, 2.202, 7.986], [10.585, 6.584, 9.03], [2.533, 5.341, 0.2], [5.07, 2.235, 8.107], [10.803, 8.061, 1.165], [10.377, 9.42, 7.054], [4.852, 5.586, 8.249], [5.005, 8.426, 1.303], [4.764, 1.076, 0.743], [7.75, 6.812, 6.78], [8.078, 0.895, 5.539], [1.985, 10.807, 1.295], [5.64, 4.969, 0.905], [7.601, 8.273, 9.583]], "O": [[9.437, 5.281, 7.926], [0.625, 1.628, 1.679], [1.026, 6.933, 2.597], [3.634, 5.724, 4.618], [9.039, 0.248, 7.404], [6.027, 7.627, 5.877], [1.1, 0.074, 6.549], [1.775, 9.781, 3.195], [5.549, 0.92, 9.583], [9.339, 7.259, 10.626], [6.655, 2.224, 4.554], [1.146, 4.197, 9.975], [8.303, 1.76, 1.7], [5.652, 3.968, 7.175], [5.833, 2.816, 1.029], [8.92, 8.087, 7.886], [9.394, 9.435, 1.898], [9.492, 0.704, 4.015], [3.586, 9.405, 0.167], [6.464, 7.384, 0.302], [7.416, 9.757, 4.913], [7.983, 7.116, 3.006], [3.58, 0.926, 2.517], [0.889, 7.956, 7.9], [7.684, 4.811, 0.307], [2.552, 8.157, 5.534], [0.76, 9.653, 0.002], [2.868, 5.677, 7.806], [1.125, 2.227, 4.36], [6.781, 6.251, 8.56], [9.701, 4.126, 3.469], [2.13, 4.352, 2.183], [3.027, 2.3, 7.75], [6.289, 0.944, 6.895], [2.957, 9.956, 8.433], [8.097, 2.719, 9.118], [0.611, 3.341, 7.042], [0.266, 1.338, 9.415], [8.814, 2.794, 6.246], [4.348, 4.643, 10.044], [4.313, 10.419, 5.496], [4.805, 8.45, 3.378], [4.042, 6.378, 1.362], [6.038, 10.322, 1.414], [8.298, 10.287, 10.134], [3.778, 2.78, 4.769], [8.041, 5.29, 5.47], [6.195, 9.294, 8.371], [2.793, 1.39, 10.66], [1.342, 7.003, 10.476], [10.418, 9.005, 4.993], [6.248, 4.603, 3.017], [0.604, 5.883, 5.164]], "Zn": [[1.054, 7.971, 4.243], [6.824, 2.629, 2.717], [5.005, 1.364, 5.168], [2.941, 6.109, 2.925], [5.974, 9.627, 6.405], [2.143, 2.511, 5.961], [2.516, 2.568, 3.042], [4.285, 7.433, 5.077], [4.795, 4.299, 4.258], [7.078, 3.631, 5.959], [6.679, 8.159, 3.967], [7.73, 2.731, 0.167], [3.735, 10.083, 3.651], [4.655, 9.923, 9.335], [8.072, 5.26, 3.513], [9.934, 2.234, 2.802], [9.002, 9.47, 3.737], [7.924, 10.613, 1.308], [2.74, 9.801, 6.537], [7.32, 0.318, 8.612], [1.079, 2.556, 0.099], [7.984, 4.718, 9.137], [10.103, 10.743, 10.275], [2.003, 3.982, 8.26], [0.55, 5.07, 3.243], [1.828, 6.619, 6.513], [2.049, 8.652, 9.592], [8.061, 6.601, 1.158], [2.129, 0.876, 8.82]]}}, "structure_relaxed_by_dft": {"cubic_cell_side_angstrom": 10.7, "positions_angstrom": {"In": [[9.949, 4.517, 5.808], [0.147, 10.503, 4.002], [9.708, 2.417, 7.967], [0.057, 6.248, 9.061], [2.956, 5.467, 10.178], [5.276, 2.589, 8.406], [0.218, 8.082, 1.183], [10.295, 9.397, 6.998], [5.038, 5.803, 7.764], [5.084, 8.254, 1.282], [4.774, 0.932, 0.918], [7.505, 7.263, 6.427], [7.867, 0.873, 5.652], [1.926, 0.101, 1.202], [5.711, 4.861, 0.966], [7.768, 8.197, 9.511]], "O": [[9.633, 4.811, 8.093], [0.204, 1.457, 1.232], [0.993, 6.662, 2.514], [3.502, 5.567, 4.298], [8.974, 0.344, 7.426], [5.371, 7.385, 6.336], [1.06, 0.036, 6.076], [1.564, 9.436, 2.842], [5.594, 0.946, 9.677], [9.485, 7.15, 10.515], [6.392, 2.141, 4.629], [1.311, 4.323, 9.681], [8.174, 1.827, 1.72], [5.385, 4.024, 6.703], [5.703, 2.763, 1.12], [8.869, 8.08, 7.72], [9.547, 9.341, 2.198], [8.956, 0.625, 3.956], [3.825, 9.578, 0.305], [6.596, 7.32, 0.326], [7.245, 9.256, 5.205], [8.065, 6.945, 2.926], [3.466, 0.786, 2.576], [0.871, 7.832, 7.808], [7.731, 4.705, 0.347], [2.517, 8.081, 5.357], [0.775, 9.642, 10.578], [2.944, 5.698, 7.887], [0.852, 1.798, 3.868], [6.966, 6.299, 8.344], [9.531, 4.057, 3.574], [1.929, 3.994, 2.006], [3.303, 2.271, 7.732], [6.129, 0.944, 7.0], [2.95, 9.972, 8.286], [7.657, 2.771, 8.941], [0.679, 3.209, 6.753], [0.359, 1.53, 9.197], [8.692, 2.826, 6.176], [4.83, 4.517, 9.608], [4.353, 10.27, 5.31], [4.633, 8.374, 3.279], [4.086, 6.205, 1.123], [6.2, 10.219, 1.936], [8.346, 10.228, 10.238], [3.398, 2.623, 4.846], [7.998, 5.469, 5.549], [6.22, 9.205, 8.442], [2.83, 1.585, 10.679], [1.618, 7.06, 10.36], [10.173, 8.68, 4.983], [6.114, 4.517, 3.134], [0.693, 5.805, 5.181]], "Zn": [[0.932, 7.569, 4.252], [6.716, 2.552, 2.824], [4.731, 1.489, 5.614], [2.824, 5.759, 2.558], [5.651, 9.51, 6.614], [1.659, 1.974, 5.668], [2.533, 2.475, 3.079], [4.241, 7.217, 4.784], [4.656, 4.105, 4.561], [7.045, 3.715, 5.863], [6.024, 9.688, 3.779], [7.58, 2.652, 0.153], [3.303, 9.802, 3.667], [4.637, 9.962, 9.231], [7.88, 5.188, 3.589], [9.801, 2.191, 2.831], [8.656, 8.525, 3.755], [8.123, 10.541, 1.571], [2.693, 9.705, 6.39], [7.313, 0.332, 8.695], [1.229, 2.86, 0.287], [7.91, 4.794, 9.046], [10.081, 0.371, 10.424], [2.128, 3.814, 7.87], [0.436, 4.868, 3.037], [1.89, 6.6, 6.514], [1.94, 8.679, 9.305], [8.237, 6.434, 1.138], [2.244, 1.085, 8.841]]}}, "run_times": ["melt and quench on the learned potential PET-MAD-S 1.6, 6 runs (96 to 98 atoms): 2,405 to 6,053 s each on 16 vCPUs (AMD EPYC, Intel Xeon).", "r²SCAN response to a field in our DFT code, 4 runs (96 to 98 atoms): 27 to 34 s each on one H100."]}